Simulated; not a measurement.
{"formula": "Hf4Co2Zn5", "space_group": "P2/m", "property": "Bader charges", "method": {"name": "r²SCAN, with Bader's analysis of the density", "program": "our DFT code", "known_error": "In our tests on over 100 crystals, our DFT code's and VASP's mean charges of an element differed by 0.01 e in the median, and by about 0.3 e at most, in perchlorates, where our DFT code's match a calculation with all the electrons."}, "notes": ["Sites are numbered by element in the order of the structure's list, and are given only where an element's atoms differ by 0.05 e or more.", "A Bader charge is not an oxidation state: in a salt it's usually smaller, and in an alloy it also counts how the atoms share the space.", "Our own script averages the atoms' charges, and gives any maximum of the density on a bond between two like atoms of a non-metal or metalloid to those atoms.", "Electrons between the atoms, as in an electride, count as an atom's unless the density has a maximum there.", "The values leave out spin–orbit coupling.", "The remaining notes are on the crystal's structure and ground state.", "r²SCAN puts the magnetic metals Cr, Fe and Co too low in energy beside many of their compounds, so one that has been made can seem unstable, most of all where that element is among its competing phases.", "r²SCAN can give a metal moments that are too large, or that the real one lacks, and can choose the wrong order."], "structure": {"cell": {"a": 6.733, "b": 3.134, "c": 8.657, "beta": 92.89}, "sites": [["Hf", "2m", 0.2649, 0, 0.551], ["Hf", "2m", 0.3412, 0, 0.1391], ["Co", "2n", 0.4356, 0.5, 0.3579], ["Zn", "1b", 0, 0.5, 0], ["Zn", "2n", 0.0548, 0.5, 0.3071], ["Zn", "2n", 0.3002, 0.5, 0.8438]], "relaxed_in": "r²SCAN", "starting_structure": "a calculated one, made by putting other elements into a structure from the Materials Project or the Crystallography Open Database and relaxing it with the learned potential PET-OMat"}, "values": {"mean_charges_e": {"Hf": 1.37, "Co": -1.35, "Zn": -0.56}, "charges_of_unlike_sites_e": {"Hf1": 1.43, "Hf2": 1.31, "Zn1": -0.49, "Zn2": -0.6, "Zn3": -0.54}, "mean_basin_volumes_Å3": {"Hf": 15.1, "Co": 15.7, "Zn": 18.1}}, "ground_state": {"method": "r²SCAN", "program": "our DFT code", "energy_above_hull_meV_per_atom": 87, "magnetic_order": "antiferromagnetic"}, "run_times": {"this_property": ["Our DFT code, r²SCAN single point with Bader charges, 2 runs (22 atoms, 240 k-points, spin-polarised): 84 s to 2.9 min each on 16 vCPUs (AMD EPYC)."]}}